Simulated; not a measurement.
{"formula": "TiGeO4", "space_group": "Cmmm", "property": "point defect", "of": {"defect": "Al on Ge's site"}, "method": {"name": "r²SCAN supercell at one k-point, searched from several starting structures in PBEsol, relaxed in VASP, given its energies by single points in our DFT code, corrected for its size, and set against HSE06's band edges", "program": "VASP 6.6.1 for the supercells' structures, with our DFT code for their energies, our DFT code for the band edges and the permittivity, and pydefect 0.10.1 for the correction", "known_error": "Twenty-four acceptors' levels were 0.26 eV from measured ones on average, and mostly too deep, and localised holes were up to 0.8 eV too deep; formation energies were 0.5 eV off for Schottky and Frenkel pairs, nearly all in halides, and a like calculation of neutral oxygen vacancies was 0.8 eV off. All those tests but the oxygen vacancies' had VASP's energies for the supercells, and not our DFT code's. The cells weren't relaxed again in our DFT code, which would usually change the energies only slightly. A capture's relaxation and emission peak are more sensitive to that."}, "notes": ["Charges from +1 to −1 were calculated, in a supercell of 78 atoms whose images lie 9.5 Å apart. There, at one mean-value k-point, away from Γ, VASP relaxed nine defect structures with PBEsol, and then, with r²SCAN, the best at each charge that the defect held. A relaxation stops, often at its first step in the second functional, once it is predicted to gain under 4 meV more in the first or 8 meV in the second, and that gain is counted. One that runs out of steps may have up to 50 meV left. The size correction (after Kumagai and Oba) uses a static permittivity of 23 to 109 by axis.", "Only the nearest neighbours are listed, so longer bonds may be left out. In such a compound of Ti, HSE06's gap may be too wide as well as too narrow, and the levels' depths err with it. The edges' error also passes into the formation energies of charged states, and of those with a shallow or localised carrier.", "The remaining notes are on the crystal's structure and ground state.", "The gap in r²SCAN is typically 20 to 30% too narrow, by our tests."], "caution": "Some of these results are doubtful; see the notes after them.", "values": {"host_band_gap_eV": 2.9, "stable_charges": null, "transition_levels": [{"charges": "0/-1", "above_valence_band_eV": null, "below_conduction_band_eV": null}], "formation_energy_with_fermi_level_at_valence_band_top_eV": {"+1": null, "0": 1.71, "-1": 2.03}, "formation_energy_with_fermi_level_in_mid_gap_eV": 0.59, "growth_for_these_energies": {"favours_the_defect": "most", "chemical_potentials_from_elements_at_0_K_eV": {"Al": -6.67, "Ge": -3.25}, "in_equilibrium_with": ["the phases into which the crystal would decompose, in its place", "O₂ gas at 1000 K and 1 bar", "solid GeO₂ from the Materials Project", "solid Al₂GeO₅ (structure by analogy)"]}, "unpaired_electrons": {"0": 1, "-1": 0}, "capture_of_a_carrier": {"charge_before": 0, "captures": "electron", "zero_phonon_line_eV": 2.57, "relaxation_energy_eV": 1.04, "mean_phonon_energy_meV": 61, "huang_rhys_factor": 16.9, "classical_barrier_to_nonradiative_capture_eV": 0.57, "emission_peak_if_radiative_eV": 1.54, "emission_width_at_300_K_eV": 0.65}}, "structure": {"cell": {"a": 6.384, "b": 6.42, "c": 2.894}, "sites": [["Ti", "2a", 0, 0, 0], ["Ge", "2c", 0.5, 0, 0.5], ["O", "4h", 0.2002, 0, 0.5], ["O", "4i", 0, 0.3098, 0]], "relaxed_in": "r²SCAN", "starting_structure": "a calculated one, made by putting other elements into a structure from the Materials Project or the Crystallography Open Database and relaxing it with the learned potential PET-OMat"}, "ground_state": {"method": "r²SCAN", "program": "our DFT code", "energy_above_hull_meV_per_atom": 15, "magnetic_order": "none"}, "notes_on_the_results": {"notes": ["Aligned by the mean electrostatic potential, HSE06's valence-band top lies 0.77 eV below r²SCAN's, and its conduction-band bottom 0.44 eV above r²SCAN's, whose gap is 1.68 eV with the supercell's settings. Unless it is said below, a deep level stays put while those edges move, so its depth changes by that edge's shift.", "The formation energies and levels are from single points in our DFT code with r²SCAN, at the same k-point, on the structures that VASP relaxed: the perfect cell's and the defect's at charges of +1 and −1, and also as the trapped hole distorts it. The elements' energies are our DFT code's too, as the chemical potentials are. The structures, the spins, the orbitals that decide which states count and the relaxation that follows a capture are VASP's. So are r²SCAN's own gap and band edges above.", "At the level (0/−1) the hole is localised on a single O (one with 1 Al, 1 Ge and 1 Ti neighbours). Its energy is taken from the orbital that it empties, in the distorted cell with that orbital filled, since r²SCAN would spread it out, and moves with the valence-band top from r²SCAN to HSE06. It isn't known whether the defect can turn positive, since no starting structure put a second hole into the first one's distortion.", "At a charge of −1, it has 6 O at 1.90 Å, where Ge had 6 O at 1.90 Å. At a charge of 0 the defect has the localised hole. 71% of its orbital is on one O. The O's bond to Ge, of 1.88 Å, lengthens by 0.07 Å, its bond to Al, of 1.89 Å, lengthens by 0.06 Å, and its bond to Ti, of 1.93 Å, lengthens by 0.22 Å.", "These energies put the crystal 15 meV per atom above its competing phases of other formulas, which is within the functional's error, so it is taken as level with them, which narrows the chemical potentials' range or fixes them.", "At a charge of 0 the defect can capture an electron from the conduction-band bottom, which frees 2.57 eV. The atoms then move, by 2.0 amu^½ Å in mass-weighted distance, and give 1.04 eV to phonons, so the emission peaks at 1.54 eV. Of that relaxation, 0.33 eV is the correction for the cell's size, mostly for the ions' polarisation beyond it. The motion and its forces are only those within the cell. By the forces that set off that motion, the phonons' mean energy is 61 meV, and so the Huang–Rhys factor is 17. That makes the band 0.59 eV wide at half its height in the cold, and 0.65 eV at 300 K. The two states' parabolas cross 0.57 eV up, which is the classical barrier to capture without light. Any error in HSE06's gap passes into these energies. Stiff modes rule the phonons' mean energy, so the Huang–Rhys factor is a lower bound. In our tests in GaN, this method's emission peaks were 0.15 to 0.9 eV too low.", "O₂ is taken as no richer than at 1000 K and 1 bar, and all else is at 0 K. With the Fermi level less than 0.86 eV below the conduction-band bottom its energy is below zero, so it would form until it had pushed the Fermi level back.", "With two or more holes, this defect may have a lower structure than the search found, since two O atoms can then bond, and not every pair was tried. So the values that this is likeliest to change aren't given, and the others are for the structures that were found."]}, "run_times": {"this_property": ["Our DFT code, r²SCAN single point, 5 runs: from 5 s (6 atoms, 144 k-points) to 26 s (78 atoms, 1 k-point, charged cell) on 4 vCPUs (Intel Xeon), summing to 93 s.", "Our DFT code, HSE06 single point with band energies (6 atoms, 200 k-points, bands at 1 k-point): 20 s on 16 vCPUs (Intel Xeon).", "Our DFT code, r²SCAN single point with band energies, 2 runs (6 atoms, 432 k-points): 5 s (bands at 4 k-points) and 16 s (bands at 23 k-points) on 4 vCPUs.", "Our DFT code, r²SCAN DFPT Γ-point phonons, permittivity and Born charges with their ground state (6 atoms, 252 k-points, further k-points of its own for the field's response): 43 s on 4 vCPUs (Intel Xeon 6975P-C).", "Our DFT code, r²SCAN DFPT Γ-point phonons with their ground state (6 atoms, 1,000 k-points): 91 s on 4 vCPUs (Intel Xeon Platinum 8488C).", "pydefect, finite-size charge corrections, 13 runs: 2 to 5 s each on 4 vCPUs (AMD EPYC), summing to 35 s.", "Its runs, timed or not, include those on the perfect crystal, and any on an element, but not those behind its hull of competing phases."]}}